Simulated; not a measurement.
{"formula": "C5H4Br2S4", "space_group": "P2_1/c", "property": "spin–orbit splittings at the band edges", "method": {"name": "r²SCAN with spin–orbit coupling", "program": "dft", "known_error": "In our tests on 11 semiconductors with no atom heavier than tellurium, r²SCAN's split-off energies were typically 5% under the measured ones (in Carrier and Wei, arXiv:cond-mat/0403409), while its gaps are usually too narrow, and its spin splittings have had only one test against measurement (Sakano et al., arXiv:1205.3005)."}, "notes": ["The bands, and so the gap, were made self-consistent with spin–orbit coupling, with no atom moved.", "The crystal has an inversion, which with time reversal keeps every level twofold, so no band's spins are split.", "Coordinates of k are in the reciprocal axes of the conventional cell.", "The remaining notes are on the crystal's structure and ground state.", "In a crystal of molecules, the gap in r²SCAN+rVV10 was typically 35 to 45% narrower than by G₀W₀ in our tests."], "values": {"r²SCAN_gap_without_the_coupling_eV": 2.43, "r²SCAN_gap_with_the_coupling_eV": 2.43, "valence_top_at": "zone-boundary point k = (0.5, 0, 0)", "conduction_bottom_at": "near k = (0.38, 0, −0.38)", "valence_spin_splitting_meV": 0, "valence_spin_splitting_coefficient_α_eV_Å": 0, "conduction_spin_splitting_meV": 0, "conduction_spin_splitting_coefficient_α_eV_Å": 0}, "structure": {"cell": {"a": 4.686, "b": 19.839, "c": 10.661, "beta": 96.66}, "sites": [["C", "4e", 0.0238, 0.0599, 0.1462], ["C", "4e", 0.0324, 0.1125, 0.3863], ["C", "4e", 0.0672, 0.1792, 0.4121], ["C", "4e", 0.1219, 0.1249, 0.0931], ["C", "4e", 0.4381, 0.1204, 0.578], ["H", "4e", 0.0572, 0.6558, 0.4478], ["H", "4e", 0.1151, 0.5314, 0.4239], ["H", "4e", 0.2012, 0.0276, 0.185], ["H", "4e", 0.2653, 0.1535, 0.161], ["S", "4e", 0.2095, 0.5763, 0.2312], ["S", "4e", 0.2526, 0.0596, 0.4862], ["S", "4e", 0.3004, 0.6048, 0.8078], ["S", "4e", 0.3195, 0.2012, 0.5367], ["Br", "4e", 0.1214, 0.7509, 0.1786], ["Br", "4e", 0.3491, 0.1057, 0.9522]], "relaxed_in": "r²SCAN+rVV10", "starting_structure": "a measured one from the Crystallography Open Database"}, "ground_state": {"method": "r²SCAN+rVV10", "program": "dft", "energy_above_hull_meV_per_atom": 208, "magnetic_order": "none"}, "notes_on_the_results": {"notes": ["Without the coupling, neither edge is a threefold level that lies clear of the other bands, so no split-off energy is given.", "The remaining notes are on the crystal's structure and ground state.", "Its volume ends 6% smaller than in the measured structure from which it began. The calculation leaves out thermal and zero-point expansion."]}, "run_times": {"this_property": ["r²SCAN single point, 2 runs (60 atoms): 12 s (10 k-points) and 38 s (48 k-points) on 16 vCPUs (Intel Xeon).", "r²SCAN single point with band energies, 4 runs (60 atoms, 10 k-points): from 17 s (bands at 10 k-points) to 47 s (bands at 30 k-points) on 16 vCPUs (Intel Xeon), summing to 1.7 min.", "r²SCAN+SOC single point with band energies (60 atoms, 10 k-points, with a search for the band edges over many further k-points): 49 s on 16 vCPUs (Intel Xeon).", "Together these used 54 vCPU-minutes."]}}